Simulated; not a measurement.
{"film": "CoAl", "face": "CoAl(110)", "precursor": "Co2(CO)8", "co_reactants": ["AlH(CH3)2"], "about": "A calculated cycle of thermal atomic layer deposition (ALD), in growth on one face of the film itself, so it says nothing of nucleation on another material. Its values are calculated, and use a measurement only where they say so. The precursor and the process may never have been tried, and volatility wasn't calculated. * marks an adsorbed species, (g) a gas and (s) a solid. Formulas show which atoms are joined, and no multiple bonds.", "caveat": "In rev-vdW-DF2's tests of this slab with Cl, CO and an adatom, a finer k-mesh than the energies' moved an energy of adsorption by up to 0.02 eV (0.8%), a wider cell (where the site was the same) by 0.006 eV (0.3%), and more held layers by 0.04 eV (1.9%), where the percentages are of those energies' mean size. The clean slab has no moment in rev-vdW-DF2, but r²SCAN+rVV10 has a magnetic state that is 41 meV an atom lower, which isn't used.", "series": ["Thermal ALD on CoAl(110) with AlH(CH3)2, in which the metal's precursor changes", "Thermal ALD on CoAl(110) from Co2(CO)8, in which the co-reactant changes", "Thermal ALD from Co2(CO)8 and AlH(CH3)2, in which the film or its face changes"], "conditions": "Co2(CO)8 at 10 Pa for 2 s, then AlH(CH3)2 at 100 Pa for 10 s, each followed by 5 s in vacuum. Single Co(CO)4 units are in equilibrium with larger molecules, which are taken to land as such units with no barrier. Single AlH(CH3)2 units are in equilibrium with larger molecules, which are taken to land as such units with no barrier.", "method": {"slab": "The slab was cut from the crystal at rev-vdW-DF2's lattice (a = 2.839 Å), and is 6.2 Å thick, with its lowest 50% of atoms held and Al and Co outermost. It's the face that NiAl and RhAl have lowest in rev-vdW-DF2, and its surface energy is 5% above that of CoAl's own lowest, (210), at the middle of the film's range of chemical potentials.", "dft": "Plane-wave PAW DFT in our DFT code. Each adsorbed fragment and each step was calculated alone on a slab about 11 to 14 Å wide. Learned potentials proposed poses and paths, and rev-vdW-DF2 gave the structures and the adsorbates' harmonic vibrations. r²SCAN+rVV10, optB88-vdW and RPBE are single points on those. optB88-vdW is close kin to rev-vdW-DF2, so their agreement shows little. RPBE has no dispersion, and can leave a molecule unbound on those structures, which acts as a false barrier to its landing, so its kinetics means little for bulky precursors. r²SCAN+rVV10 would make this slab a magnet, so for states with a moment it ran without spin, and rev-vdW-DF2's change with spin was added. ", "network": "The steps were listed by rule: the loss of each ligand, the scissions of small fragments, chosen transfers of H and of ligands, and the ways to volatile products. A step outside that list may be faster. A metal complex or silane that any of our cycles doses is taken only in the pose in which it lands, even where a step makes it on the face. Some have a form that is lower by 0.2 to about 2 eV, so such a step can be far too slow. No step here joins C* to C2*, which can matter. The co-reactant by itself runs on all this cycle's steps, which depend on the precursor's ligands, so its own deposit, and whether growth counts as self-limited, can differ greatly between cycles on one face.", "rates": "Harmonic transition-state theory, on the adsorbates' own modes less a saddle's lowest, with those under 50 cm⁻¹ raised to that, and ideal gases with their full entropy. There's no tunnelling, and equivalent paths count once. Diffusion and a molecule's landing in its adsorbed state are assumed to have no barrier. An atom joins or leaves a solid, with no barrier, as a bare adatom. On a flat face a lone one usually lies well above the solid, so the last ligand may leave more easily at a real step or island. A metal atom can also do so with one of the face's O, as at a kink, and in a further run with one halogen. Either can give etching, which may or may not be real. Where DFT's layers of a compound film's own elements, or of Al or Zn, gather into islands, atoms also pass straight between those and the solids, which can speed etching as well as growth, though a step's values are a lone adatom's. Other atoms first have to leave theirs.", "simulation": "Our own mean-field rate equations, with 15 sites a nm² and nothing fitted to measurements, ran from the clean face for up to 100 cycles. Residues can go on building up for thousands, so even a growth that isn't marked as still changing may later fall, or stop. By-products never return, one with a metal, Si or B but no C or H leaves no faster than its vapour pressure in that functional allows (where it isn't also a reactant, and the calculated solids and 100 Pa of O2 can make it up; RPBE's is often many powers of ten above the others', and can give false etching), and the face keeps its structure. In a cycle, residues stay on top and block the face, and a solid that their chemical potentials favour is only noted. The precursor was also run by itself, on the steps that all its cycles on this face share, and once more with its metal's carbides, nitrides, oxides and phosphides free to grow and one atomic layer of the film within reach. Any carbon of its own can also become graphite, with no barrier, in a third such run, and in no other. In those three its own O, and its N except on a nitride, are crowded as its other fragments are. No other solid has a surface of its own, so the model can miss the growth of an oxide that ends a real window. The cycles ended sooner only where they repeated exactly, or were very slow to integrate. Any others are marked as still changing if their deposit varied by over 5% plus 0.005 atoms a nm² in the last 30, unless they swing. A swing's mean can depend on the time steps. The metal and each calculated compound of the film's two elements can grow, with no barrier to nucleation or to mixing, though a bare metal atom reaches a compound only through its pure solid, and one atomic layer of the earlier film can react in each cycle, or in the whole of a reactant's run by itself. Many windows rest on that depth. Bare foreign adatoms that are under 1e-20 a site name no solid, unless the face also holds islands of them, or bare carbon chains.", "crowding": "A fragment's binding weakens as in DFT's layers of it, or of one with the same two or more atoms other than H, and steeply beyond the densest, which a small cell can make too sharp for a large ligand. Any other, and NH3, is raised by the layer's spreading pressure times its van der Waals footprint, and if it's volatile by at most its binding. Any attraction in DFT's layers is left out, unless single atoms gather into islands. A gas with a calculated vapour pressure counts as volatile above 1e-4 Pa, a sharp switch that can itself start or stop the growth. Only this cycle's own layers lend their curves, so another cycle on this face may crowd the same fragment differently. A molecule that may lie on top of the layer takes almost no room, so one that evaporates slowly can pile up past a layer. A metal complex's saddle is raised as its reactants are, and any other by the mean of its two sides. There are no hydrogen bonds between unlike species, so NH3 and H2O are hindered too much. In 5678 of our rev-vdW-DF2 calculations of a fragment or a saddle in a layer of another, made after this rule was chosen, the mean rise was 0.52 eV, and 0.80 eV by this rule, whose mean error was 0.50 eV (77% of the rises' mean size). 40% of those layers were of O, CO, Cl or F, and 75% on pure metals. A full layer can jam, since a step's products need their whole size in it, which can give a false lack of growth. Growth can be very sensitive to those sizes: making one residue 7% smaller cut one cycle's a hundredfold, and giving fragments that differ only in H their own sizes, in place of one, moved some onsets by over 200 K, in several functionals alike. The model also assumes that H crowds only H, that bare metal atoms crowd only each other, that a co-reactant's own O, N, halogen, Si, B, Al or Zn species crowd only each other (but for O beside a halide or oxide precursor), and that all the rest crowd each other. In DFT's layers those groups do crowd each other. The assumption stands in for a real layer's defects and for reactions on top of it, so the groups' amounts can add up to more than a real face holds. One further run has a single group."}, "checks_against_measurements": ["This model missed our pass mark against published processes (70% of each outcome right, and temperatures within 50 K, better than guessing their median and 75% in order). So did an earlier version, whose cases guided its changes. It ran at its own doses, on flat faces, and is fitted to no case, but wasn't built blind to any. Growth counted, self-limited or not, at any temperature that the paper tried, unless one foreign solid stayed favoured. The figures are rev-vdW-DF2's. Its new cases are too few for a pass. Of 6 processes that grew the metal, it grew it in 3, but all of those are just old cases with one more dose. In 6 that grew an oxide or a nitride, it grew no metal, but nothing else either. For 7 precursors, its temperatures of decomposition were a mean 219 K from the published ones (42% of the absolute temperature; +162 K with its sign), or 120 K (23%; +40 K) if their carbon can become graphite, against 85 K for guessing their median. Many of the published ones are only upper bounds, and one is disputed. On the old cases, which are no test of the changes, it grew the metal in 19 of the 24 that did (RPBE in 4, and rev-vdW-DF2 in 2 if every adsorbate crowds every other), and wrongly in 3 of the 11 that didn't. It was off by 78 K (16%; +58 K) in 18 lowest reported temperatures of growth, against 47 K for guessing, and by 267 K (50%; +255 K) in 8 of decomposition, or 126 K (24%; +37 K) with graphite, against 86 K. Temperatures outside 50 to 650 °C count as those ends, and without graphite 9 of the 15 precursors didn't decompose below 650 °C. Most of the processes that grew the metal burn the ligands of Ru, Rh or Ir, and none confirms the model's growth from a chloride, or of a silicide or an aluminide.", "Against the tabulated enthalpies of 26 whole reactions of 12 precursors (halides, carbonyls and RuO₄), for each molecule of precursor, the mean absolute error was 1.57 eV (47% of the mean size) in rev-vdW-DF2, 1.59 (47%) in r²SCAN+rVV10, 1.94 (57%) in optB88-vdW and 1.76 (52%) in RPBE. Every one was too far uphill in every method, so the methods' spread doesn't show this error. VASP repeated three of them in all but RPBE, and was a further 0.05 to 0.36 eV uphill (2% to 13% of the error). In rev-vdW-DF2, 93 differences between them of over 0.3 eV (5.1 on average) were 15% off, and 95% had the right sign. So rev-vdW-DF2 missed our pass mark (0.5 eV and 15%). For 3 that burn two precursors' ligands, the mean absolute error was 5.53 eV (8.9% of the mean size) in rev-vdW-DF2, 4.46 (7.1%) in r²SCAN+rVV10, 5.67 (9.1%) in optB88-vdW and 4.88 (7.8%) in RPBE. So rev-vdW-DF2 missed our pass mark (the same).", "Against 15 barriers of small molecules on Ru, Rh, Ir and NiAl, derived from measurements (three are those of functionals that match molecular beams, one of them RPBE), the mean absolute error was 0.41 eV (46% of the mean size) in rev-vdW-DF2, 0.50 (55%) in r²SCAN+rVV10, 0.35 (39%) in optB88-vdW and 0.16 (18%) in RPBE. On average rev-vdW-DF2 put the 7 from the gas 0.56 eV (77%) too low, the 5 splittings on the surface 0.29 eV (31%) too low and the 3 recombinations 0.28 eV (22%) too high. In rev-vdW-DF2, 29 differences between them of over 0.2 eV (0.87 on average) were 58% off, and 86% had the right sign. So rev-vdW-DF2 missed our pass mark (0.2 eV and 25%, with differences under 50% off and 85% right in sign). RPBE met it. Trends between faces are barely tested. No measured case had a halogen, a precursor or a large ligand, or was on Mo or a silicide.", "Against 9 binding energies of H, O and small molecules on Ru, Rh and Ir, derived from measurements, the mean absolute error was 0.33 eV (29% of the mean size) in rev-vdW-DF2, 0.49 (43%) in r²SCAN+rVV10, 0.33 (29%) in optB88-vdW and 0.29 (25%) in RPBE. In rev-vdW-DF2, all of them were too strong. RPBE's error is mostly that of NH₃ and two alkanes, which it binds too weakly or not at all. In rev-vdW-DF2, 7 differences between them of over 0.2 eV (0.61 on average) were 25% off, and 100% had the right sign. So rev-vdW-DF2 missed our pass mark (0.2 eV and 25%, with differences under 50% off and 85% right in sign). Trends between faces are barely tested. No measured case had a halogen, a precursor or a large ligand, or was on Mo or a compound."], "this_network": {"fragments": 46, "steps": {"with a saddle": 63, "with no saddle on their lowest proposed path": 5, "with an estimated top": 1}, "layers": 13}, "how_steps_are_given": "All are for the bare face, and count from reactants that lie apart, so crowding changes them. A rate is the constant times each reactant's coverage, and a landing's is for one site at its dose's pressure. The bonds and the prefactor are rev-vdW-DF2's, and the prefactor goes with the electronic barrier at 300 °C. The lists of fastest steps rank only scissions, chosen transfers and desorption, and not additions or most other reverse steps, which may be faster.", "cycle": {"simulation": "rev-vdW-DF2's at 50 °C", "outcome": "unlimited growth, off the film's composition, with solid C favoured", "its last cycle's balance for each Co atom, to two figures, without traces but with side reactions, which an endless supply of gas can make huge": "0.5 Co2(CO)8(g) → Co(s) + 4 CO(g) + 0.076 H2(g)", "doubt": "For its gases to leave at 50 °C, the model's crowding has to weaken their binding: CO's by at least 1.1 eV. On a real face they may stay, or react in another way.", "route": "One closed route along that cycle's net flows, for one unit of Co. Others run beside it, so its net reaction needn't be the balance. On balance this route takes up no AlH(CH3)2.", "net": {"reaction": "1/2 Co2(CO)8(g) → Co(s) + 4 CO(g)", "electronic energy, and free energy at 200, 300 and 400 °C with each gas at 1 bar, in eV": {"rev-vdW-DF2": [3.22, 0.56, 0.05, -0.44], "r²SCAN+rVV10": [3.19, 0.53, 0.03, -0.47], "optB88-vdW": [3.13, 0.47, -0.04, -0.53], "RPBE": [2.66, 0.0, -0.51, -1.01]}, "agreement": "The functionals disagree on the sign at 300 °C, where they differ by up to 0.56 eV, or 356% of its mean size.", "by_other_methods": {"about": "Enthalpy at 298 K, partly from measurement. The gases and the solid's free atoms are in each method, in Gaussians, with rev-vdW-DF2's vibrations. It has no spin–orbit coupling, whose lowering of a heavy atom would put deposition further downhill. No rate or simulation uses it. Against the tabulated enthalpies of 12 reductions of gaseous halides and oxides by H₂, the mean absolute error was 0.46 eV (20% of the mean size) in ωB97M-V, 0.55 (23%) in ωB97M(2) and 0.35 (15%) in CCSD(T). So ωB97M-V missed our pass mark (0.5 eV and 15%). On the 26 reactions by which the slabs' methods were checked, the mean absolute error was 0.72 eV (21% of the mean size) in ωB97M-V, 0.85 (25%) in ωB97M(2) and 0.32 (9.4%) in CCSD(T). On the 3 that burn ligands, the mean absolute error was 1.68 eV (2.7% of the mean size) in ωB97M-V, 1.68 (2.7%) in ωB97M(2) and 0.32 (2.1%) in CCSD(T) (on the 1 that gave a value). No scored case had Rh or Ir. The double hybrid ωB97M(2) can break down on Ni and Co complexes: it gives 4.0 eV for Ni(CO)4 → Ni + 4 CO, over twice CCSD(T)'s 1.9. No scored case had Co.", "enthalpy_at_25_°C_eV": {"ωB97M-V": 0.33, "ωB97M(2)": 4.22}}}, "doses": [{"dose": "Co2(CO)8", "sum": "1/2 Co2(CO)8(g) → Co(s) + 4 CO(g)", "steps": [{"step": "Co2(CO)8(g) → 2 Co(CO)4*", "times": "1/2", "rev-vdW-DF2": [-6.09, 0.0, 3.6, 2.5, 0.4], "r²SCAN+rVV10": [-6.67, 0.0, 2.9, 0.5, -1.3], "optB88-vdW": [-5.91, 0.0, 3.5, 2.0, -0.1], "RPBE": [-3.89, 0.0, -2.9, -4.4, -5.5]}, {"step": "Co(CO)4* → Co(CO)3* + CO*, with no saddle by assumption", "note": "Many starts of Co(CO)4* fell apart as they relaxed on the learned potential PET-MAD, so the simulation lets it split and rejoin with no saddle, beside any path that has one. DFT didn't test that.", "reaction_energy_eV": {"rev-vdW-DF2": -0.88, "r²SCAN+rVV10": -0.96, "optB88-vdW": -0.86, "RPBE": -0.92}}, {"step": "Co(CO)3* → Co(CO)2* + CO*", "rev-vdW-DF2": [-0.7, 0.38, 9.4, 10.1, 10.5], "r²SCAN+rVV10": [9.5, 10.1, 10.6], "optB88-vdW": [-0.62, 9.5, 10.2, 10.6], "RPBE": [-0.7, 0.24, 10.9, 11.3, 11.6], "bonds_at_the_saddle": "Co–O 2.69 Å", "log10_prefactor": 13.4}, {"step": "Co(CO)2* → Co(CO)* + CO*", "rev-vdW-DF2": [0.15, 0.57, 7.1, 8.1, 8.9], "r²SCAN+rVV10": [0.49, 7.9, 8.8, 9.4], "optB88-vdW": [0.09, 0.56, 7.2, 8.2, 8.9], "RPBE": [-0.08, 0.57, 7.0, 8.1, 8.8], "bonds_at_the_saddle": "Co–C 2.86 Å", "log10_prefactor": 13.1}, {"step": "Co(CO)* → Co* + CO*", "rev-vdW-DF2": [-0.53, 0.06, 11.8, 11.9, 12.0], "r²SCAN+rVV10": [-0.5, 0.07, 11.7, 11.8, 11.9], "optB88-vdW": [-0.53, 0.06, 11.8, 11.9, 12.0], "RPBE": [-0.6, 0.1, 11.4, 11.6, 11.7], "bonds_at_the_saddle": "Co–C 2.19 Å", "log10_prefactor": 12.5}, {"step": "CO* → CO(g)", "times": "4", "rev-vdW-DF2": [2.3, 2.3, -7.9, -3.8, -0.9], "r²SCAN+rVV10": [2.53, 2.53, -10.3, -5.8, -2.6], "optB88-vdW": [2.23, 2.23, -7.1, -3.2, -0.4], "RPBE": [1.9, 1.9, -3.6, -0.3, 2.1], "log10_prefactor": 16.4}, {"step": "Co* → Co(s)", "note": "r²SCAN+rVV10's energy is left out, since the adatom's borrowed change with spin wouldn't cancel against the solid's own. That functional's simulation still uses it.", "reaction_energy_eV": {"rev-vdW-DF2": -0.96, "optB88-vdW": -0.91, "RPBE": -0.7}}]}]}, "competing_reactions": {"fastest_steps_of_each_reactant_and_ligand": {"Co(CO)4*": [{"step": "Co(CO)4* → Co(CO)3* + CO*, with no saddle by assumption", "values": "as above"}, {"step": "Co(CO)4* → Co(CO)3* + CO*", "note": "Its lowest proposed path had no saddle. Any further barrier is the height of a pose on that path over the lowest one.", "rev-vdW-DF2": [-0.88, 0.1, 11.3, 11.5, 11.6], "r²SCAN+rVV10": [-0.96, 0.08, 11.5, 11.7, 11.8], "optB88-vdW": [-0.86, 0.06, 11.7, 11.9, 12.0], "RPBE": [-0.92, 0.09, 11.4, 11.6, 11.7], "log10_prefactor": 12.4}, {"step": "Co(CO)4* → Co(CO)4(g)", "rev-vdW-DF2": [3.9, 3.9, -22.2, -15.1, -10.2], "r²SCAN+rVV10": [4.07, 4.07, -24.0, -16.6, -11.4], "optB88-vdW": [3.78, 3.78, -20.9, -14.0, -9.2], "RPBE": [2.41, 2.41, -6.3, -2.0, 1.0], "log10_prefactor": 19.2}], "AlH(CH3)2*": [{"step": "AlH(CH3)2* → Al(CH3)2* + H*", "rev-vdW-DF2": [-0.03, 0.03, 13.0, 13.1, 13.1], "r²SCAN+rVV10": [0.01, 0.04, 13.0, 13.1, 13.1], "optB88-vdW": [-0.01, 0.04, 13.0, 13.1, 13.1], "RPBE": [-0.04, 0.02, 13.0, 13.1, 13.1], "bonds_at_the_saddle": "Al–H 2.33 Å", "log10_prefactor": 13.3}, {"step": "AlH(CH3)2* → AlH(CH3)* + CH3*", "note": "Its lowest proposed path had no saddle. Any further barrier is the height of a pose on that path over the lowest one.", "rev-vdW-DF2": [-0.62, 0.0, 13.0, 13.1, 13.0], "r²SCAN+rVV10": [0.0, 13.0, 13.1, 13.1], "optB88-vdW": [-0.47, 0.0, 12.2, 12.2, 12.2], "RPBE": [-0.44, 0.06, 11.5, 11.6, 11.7], "log10_prefactor": 13.1}, {"step": "AlH(CH3)2* → AlH(CH3)2(g)", "rev-vdW-DF2": [2.56, 2.56, -9.7, -5.1, -1.9], "r²SCAN+rVV10": [2.85, 2.85, -12.9, -7.7, -4.2], "optB88-vdW": [2.49, 2.49, -9.0, -4.5, -1.4], "RPBE": [1.82, 1.82, -1.8, 1.4, 3.6], "log10_prefactor": 17.3}], "CO*": [{"step": "CO* → CO(g)", "values": "as above"}, {"step": "CO* → C* + O*", "rev-vdW-DF2": [0.25, 1.95, -8.1, -4.6, -2.2], "r²SCAN+rVV10": [0.12, 2.02, -9.0, -5.3, -2.8], "optB88-vdW": [0.19, 1.94, -8.1, -4.6, -2.2], "RPBE": [0.82, 2.34, -12.3, -8.1, -5.1], "bonds_at_the_saddle": "C–O 1.75 Å", "log10_prefactor": 12.5}], "CH3*": [{"step": "CH3* → CH2* + H*", "rev-vdW-DF2": [-0.11, 0.39, 9.9, 10.5, 10.9], "r²SCAN+rVV10": [-0.19, 0.43, 9.5, 10.2, 10.6], "optB88-vdW": [-0.01, 0.43, 9.4, 10.1, 10.6], "RPBE": [-0.02, 0.44, 9.4, 10.1, 10.5], "bonds_at_the_saddle": "C–H 1.72 Å", "log10_prefactor": 13.9}, {"step": "CH3* → CH3(g)", "rev-vdW-DF2": [2.3, 2.3, -7.2, -3.0, -0.2], "r²SCAN+rVV10": [2.32, 2.32, -7.3, -3.2, -0.3], "optB88-vdW": [2.18, 2.18, -5.8, -1.9, 0.8], "RPBE": [1.69, 1.69, -0.7, 2.3, 4.4], "log10_prefactor": 17.2}]}, "the_precursor_alone": {"about": "One dose and purge of the precursor on the clean face at 400 °C, in rev-vdW-DF2's simulation.", "gases_given_off_less_taken_up_per_nm2": {"CO(g)": 620000, "Co(CO)4(g)": -160000, "Co2(CO)8(g)": -81}, "left_on_each_nm2": {"CO*": 2.1, "Co*": 0.31, "C*": 0.08, "O*": 0.08}, "one_of_its_routes": "Co(CO)4(g) → Co(s) + 4 CO(g)", "steps": [{"step": "Co(CO)4(g) → Co(CO)4*", "rev-vdW-DF2": [-3.9, 0.0, 2.8, 3.7, 3.7], "r²SCAN+rVV10": [-4.07, 0.0, 3.7, 3.7, 3.7], "optB88-vdW": [-3.78, 0.0, 3.1, 3.7, 3.7], "RPBE": [-2.41, 0.0, 3.8, 3.7, 3.7]}, {"step": "Co(CO)4* → Co(CO)3* + CO*, with no saddle by assumption", "values": "as above"}, {"step": "Co(CO)3* → Co(CO)2* + CO*", "values": "as above"}, {"step": "Co(CO)2* → Co(CO)* + CO*", "values": "as above"}, {"step": "Co(CO)* → Co* + CO*", "values": "as above"}, {"step": "CO* → CO(g)", "times": "4", "values": "as above"}, {"step": "Co* → Co(s)", "values": "as above"}]}, "by_thermodynamics": {"about": "Each reactant's most favourable overall reaction by itself or with the film, whatever its rate, among the calculated solids and this network's gases, by rev-vdW-DF2's free energy at 300 °C.", "Co2(CO)8": {"reaction": "8/3 CoAl(s) + Co(CO)4(g) → 4/3 Al2O3(s) + 11/3 Co(s) + 4 C(s)", "electronic energy, and free energy at 200, 300 and 400 °C with each gas at 1 bar, in eV": {"rev-vdW-DF2": [-13.16, -11.29, -10.92, -10.54], "r²SCAN+rVV10": [-14.86, -12.98, -12.61, -12.24], "optB88-vdW": [-13.79, -11.92, -11.55, -11.17], "RPBE": [-9.56, -7.69, -7.32, -6.94]}, "agreement": "The functionals agree on the sign at 300 °C, where they differ by up to 5.29 eV, or 50% of its mean size."}, "AlH(CH3)2": {"reaction": "4/9 CoAl(s) + AlH(CH3)2(g) → 2/9 Co2Al5(s) + 1/12 Al4C3(s) + 7/4 CH4(g)", "electronic energy, and free energy at 200, 300 and 400 °C with each gas at 1 bar, in eV": {"rev-vdW-DF2": [-1.83, -1.82, -1.85, -1.86], "r²SCAN+rVV10": [-1.96, -1.96, -1.98, -2.0], "optB88-vdW": [-1.71, -1.71, -1.73, -1.74], "RPBE": [-1.72, -1.72, -1.74, -1.76]}, "agreement": "The functionals agree on the sign at 300 °C, where they differ by up to 0.25 eV, or 14% of its mean size."}}, "decomposition_in_the_gas": {"method": "Single points in Gaussian bases in our DFT code, on PBE0-D3(BJ) structures, for the single steps that a search with the learned potential OrbMol-v2 found likeliest. Saddles have transition-state theory's rates, and bonds that break without one a ceiling, from rejoining at every collision. The rates are for 10 Pa of the vapour in 100 Pa of N2, and are forward ones alone, so less is lost where the products rejoin. Surfaces, chains and routes of several steps aren't counted, and can be far faster. Against 5 measured rates of silanes' and aluminium alkyls' eliminations at high pressure, the rates were off by a mean factor of 18.1 in ωB97M-V, 19.8 in PBE0-D3(BJ) and 86.0 in r²SCAN-D4. As free-energy barriers, in ωB97M-V, 8 differences between them of over 0.2 eV (0.68 on average) were 29% off, and 100% had the right sign. So ωB97M-V missed our pass mark (tenfold, with differences under 50% off and 85% right in sign). No transition metal's rate was checked, nor the slowing at low pressure. These rates aren't in the simulation.", "Co2(CO)8": {"fastest_at_400_°C": "Co(CO)4 → Co(CO)3 + CO", "doubts": ["Some of these results are doubtful; see the notes after them."], "log10 of a ceiling on the calculated channels' forward rate per second at 200, 300 and 400 °C": {"ωB97M-V": [3.9, 5.0, 5.7], "PBE0-D3(BJ)": [2.6, 4.2, 5.1], "r²SCAN-D4": [4.0, 2.8, 4.0], "ωB97M(2)": [-4.2, -0.1, 2.8], "CCSD(T)": [4.8, 3.4, 4.5]}, "note": "The rate also counts the bridged molecule's own channels, which fade as it splits, so it can fall with temperature.", "notes_on_the_results": {"doubts": ["ωB97M-V's energy of Co(CO)4 → Co(CO)3 + CO is 36 kJ/mol below CCSD(T)'s 147 (both electronic), so the main value is unsure.", "The energy of Co(CO)4 → Co(CO)3 + CO by ωB97M(2) lies 40 kJ/mol outside the other functionals' 111 to 160 (all electronic). Either side may be wrong."]}}, "AlH(CH3)2": {"fastest_at_400_°C": "AlH(CH3)2 → AlH(CH3) + CH3", "log10 of a ceiling on the calculated channels' forward rate per second at 200, 300 and 400 °C": {"ωB97M-V": [-20.9, -14.0, -9.5], "PBE0-D3(BJ)": [-19.9, -12.5, -7.8], "r²SCAN-D4": [-18.8, -11.5, -6.9], "ωB97M(2)": [-21.1, -13.9, -9.3], "CCSD(T)": [-20.2, -13.2, -8.7]}, "notes_on_the_results": {"doubts": ["The splitting of Al2H2(CH3)4 or Al3H3(CH3)6 isn't counted as decomposition. In ωB97M-V, under 0.1% of the formula units in 10 Pa are single AlH(CH3)2 at 100 °C, and 99.9% at 400 °C. The total lacks their reactions with each other, and the oligomers' own channels."]}}}}, "simulated_growth": {"about": "Simulated every 25 °C. Growth is the metal's atoms a nm² in the last cycle, and counts from 0.15. That deposit may then still be changing, by tenfold or more. What one reactant deposits otherwise is named at about that share, and etching is a net loss of the metal. Such rates assume an endless supply of gas. Self-limited growth needn't be saturated, since the cycle may clear the residues that stop a reactant by itself. A window is where growth is self-limited, the metal's share of the deposit is within 9 at.% of the film's, the precursor doesn't go on depositing with its residues, and no foreign solid is named. One is named only if it's favoured at the end of every dose (in unlimited growth, of the precursor's), among the elements and the incomplete set of compounds, nearly all binary, that were calculated. The face also has to hold over one atom a nm² of each of its foreign elements, even if only in whole ligands, so a solid may be favoured within a window too. Of several, the one that gains most for each of its atoms is named, though another may be more stable. Where the cycles swing, and no solid passes that test in all of them, one that passes it in over half of them is named. All four functionals put every checked deposition from a halide, a carbonyl or RuO4 too far uphill, by about half of its enthalpy's mean size, so a lack of growth, or etching, may be false even where they agree.", "doubt": "Any metal from the precursor by itself grows at this compound face's rates, though it would soon cover the face, so such growth may be false. The precursor's carbon has no sink in the model's main runs, so any that stays shuts the face, and limits the growth by assumption. A lack of deposition by the precursor alone, or a window's upper end, is therefore no sign that it's stable. In the other limit, if its carbon can also become graphite with no barrier, which may be too easy, the precursor alone first goes on depositing at 75 °C in rev-vdW-DF2. Only bare C atoms and chains become graphite, so any other fragments can jam the face, and delay that by over 100 K.", "rev-vdW-DF2": {"outcomes": {"50 to 400 °C": "unlimited growth, off the film's composition, with solid C favoured", "425 to 450 °C": "unlimited growth, off the film's composition, with solid C favoured; the co-reactant by itself, from the clean face, goes on depositing its own metal", "475 °C": "unlimited growth, with solid C favoured; the co-reactant by itself, from the clean face, goes on depositing its own metal", "500 to 650 °C": "unlimited growth, off the film's composition, with solid C favoured; the co-reactant by itself, from the clean face, goes on depositing its own metal"}, "°C": [100, 150, 250, 300, 350, 400], "Co in a cycle": [6.2, 270, 5800, 54000, 170000, 160000, 160000], "Al in a cycle": [0, 0.16, 5.2, 53, 530, 3800, 21000], "Co from the precursor alone, with no sink for its carbon": [6.6, 290, 5900, 63000, 170000, 160000, 160000], "Co from the precursor alone, if its residues can form solids, and its carbon graphite, with no barrier": [6.6, 290, 5900, 63000, 170000, 160000, 160000], "atoms from AlH(CH3)2 alone, in one dose after a long exposure of the clean face": [0, 0.11, 3.0, 48, 520, 3800, 21000], "C left in broken ligands by its first dose": [0, 0, 0, 0, 0, 0, 0.08]}, "r²SCAN+rVV10": {"°C": [100, 150, 250, 300, 350, 400], "Co in a cycle": [160000], "Al in a cycle": [0, 0.0083, 0.47, 7.6, 78, 610], "Co from the precursor alone, with no sink for its carbon": [160000], "Co from the precursor alone, if its residues can form solids, and its carbon graphite, with no barrier": [160000], "atoms from AlH(CH3)2 alone, in one dose after a long exposure of the clean face": [0, 0, 0.3, 5.4, 70, 600], "still_changing_in_the_last_cycle": "175 °C", "C left in broken ligands by its first dose": [0, 0, 0, 0, 0, 0, 0], "at_75_°C_where_the_cycles_give_no_growth": {"left_on_each_nm2": {"CO*": 8.2, "H*": 6.3, "Al(CH3)*": 4.0, "AlH(CH3)*": 2.6}, "most_limiting_step": "CO* → CO(g), in the dose and purge of Co2(CO)8. Its barrier on the bare face is 2.53 eV. Made ten times faster both ways, it raises the growth a few cycles later from 0.036 to 0.21, the most of 5 tried that pile up no residue."}}, "optB88-vdW": {"outcomes": {"50 to 450 °C": "unlimited growth, off the film's composition, with solid C favoured", "475 °C": "unlimited growth, off the film's composition, with solid C favoured; the co-reactant by itself, from the clean face, goes on depositing its own metal", "500 to 525 °C": "unlimited growth, with solid C favoured; the co-reactant by itself, from the clean face, goes on depositing its own metal", "550 to 650 °C": "unlimited growth, off the film's composition, with solid C favoured; the co-reactant by itself, from the clean face, goes on depositing its own metal"}, "°C": [100, 150, 250, 300, 350, 400], "Co in a cycle": [16, 680, 12000, 88000, 170000, 160000, 160000], "Al in a cycle": [0, 0.019, 0.83, 110, 890, 5600], "Co from the precursor alone, with no sink for its carbon": [16, 680, 13000, 170000, 160000, 160000], "Co from the precursor alone, if its residues can form solids, and its carbon graphite, with no barrier": [16, 680, 13000, 170000, 160000, 160000], "atoms from AlH(CH3)2 alone, in one dose after a long exposure of the clean face": [0, 0, 0.56, 9.1, 110, 880, 5500], "C left in broken ligands by its first dose": [0, 0, 0, 0, 0, 0.0071, 0.052]}, "RPBE": {"outcomes": {"50 to 625 °C": "unlimited growth, off the film's composition, with solid C favoured", "650 °C": "unlimited growth, off the film's composition, with solid C favoured; the co-reactant by itself, from the clean face, goes on depositing its own metal"}, "°C": [100, 150, 250, 300, 350, 400], "Co in a cycle": [1600, 21000, 170000, 170000, 160000, 160000], "Al in a cycle": [0, 0, 0, 0.028, 0.63, 7.4, 45], "Co from the precursor alone, with no sink for its carbon": [1600, 22000, 140000, 180000, 170000, 160000, 160000], "Co from the precursor alone, if its residues can form solids, and its carbon graphite, with no barrier": [1600, 22000, 140000, 180000, 170000, 160000, 160000], "atoms from AlH(CH3)2 alone, in one dose after a long exposure of the clean face": [0, 0, 0, 0, 0.43, 5.6, 40], "C left in broken ligands by its first dose": [0, 0, 0, 0, 0, 0, 0]}, "rev-vdW-DF2, if every adsorbate crowds every other": {"50 to 250 °C": "no growth of CoAl, with solid C favoured", "275 to 550 °C": "unlimited growth, off the film's composition, with solid C favoured", "575 °C": "unlimited growth, with solid C favoured", "600 to 650 °C": "unlimited growth, off the film's composition, with solid C favoured; the co-reactant by itself, from the clean face, goes on depositing its own metal"}}, "one_simulated_cycle": {"about": "Cycle 100 of rev-vdW-DF2's simulation at 50 °C, on each nm². Only the largest amounts are given.", "doses": [{"dose": "Co2(CO)8", "gases_given_off_less_taken_up": {"CO(g)": 0.58, "Co2(CO)8(g)": -0.078}, "left_after_its_purge": {"H*": 8.4, "CO*": 6.7, "Al(CH3)*": 4.1, "AlH(CH3)*": 2.6, "AlH2(CH3)*": 2.3, "C2H2*": 1.4}, "change_in_solids": {"Co(s)": 0.071}}, {"dose": "AlH(CH3)2", "gases_given_off_less_taken_up": {"CO(g)": 0.048, "H2(g)": 0.0081}, "left_after_its_purge": {"H*": 8.4, "CO*": 6.9, "Al(CH3)*": 4.1, "AlH(CH3)*": 2.6, "AlH2(CH3)*": 2.3, "C2H2*": 1.4}, "change_in_solids": {"Co(s)": 0.086}}]}, "simulated_window_up_to_400_°C": {"rev-vdW-DF2": "none", "r²SCAN+rVV10": "none", "optB88-vdW": "none", "RPBE": "none", "agreement": "No functional has one.", "rev-vdW-DF2, if every adsorbate crowds every other": "none"}}